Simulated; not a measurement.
{"formula": "BaCaLa2Co", "space_group": "P4/mmm", "property": "a calculation that gave no result", "of": {"calculation": "the spins' linear response", "settings": {"transition": "Néel", "functional": "r2SCAN"}}, "method": {"name": "the spins' linear response, for the crystal as relaxed in r²SCAN", "program": "dft"}, "notes": ["The remaining notes are on the crystal's structure and ground state.", "r²SCAN puts the magnetic metals Cr, Fe and Co too low in energy beside many of their compounds, so one that has been made can seem unstable, most of all where that element is among its competing phases."], "caution": "The crystal's structure or ground state is in some doubt; see the notes after the results.", "structure": {"cell": {"a": 5.521, "c": 6.019}, "sites": [["Ba", "1a", 0, 0, 0], ["Ca", "1c", 0.5, 0.5, 0], ["La", "2e", 0, 0.5, 0.5], ["Co", "1d", 0.5, 0.5, 0.5]], "relaxed_in": "r²SCAN", "starting_structure": "a calculated one from the Alexandria database"}, "ground_state": {"method": "r²SCAN", "program": "dft", "energy_above_hull_meV_per_atom": 110, "magnetic_order": "antiferromagnetic", "kind_of_order_is_decided_in_this_method": false}, "notes_on_the_results": {"notes": ["The calculation in r²SCAN gave no ordering temperature. The response couldn't be completed, as happens where a moment dies on the finer mesh or the state is unstable, so there are no values.", "The remaining notes are on the crystal's structure and ground state.", "The magnetic order is undecided, since the lowest states are too close to rank with confidence. Only some starts reach its moments, and DFT often gives such a metal moments that the real one lacks, so this one's may not be real."]}, "run_times": {"this_calculation": ["r²SCAN single point (10 atoms, 48 k-points, spin-polarised, light settings): 18 s on 4 vCPUs (Intel Xeon).", "r²SCAN single point with exchange couplings, stopped by an error (10 atoms, 250 k-points, spin-polarised): 72 s on 16 vCPUs (AMD EPYC).", "Together these used 20 vCPU-minutes."]}}